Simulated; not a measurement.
{"formula": "FeCoGa2", "space_group": "I4/mmm", "property": "magnetic ground state among collinear orders", "method": {"name": "r²SCAN", "program": "dft", "known_error": "On metals of V to Ni other than oxides and halides in our tests, it told rightly whether a magnet has a net moment or is an antiferromagnet in 82 of 96, made strong magnets' net moments 14% too large on average, and gave moments to 13 of 22 that have no magnetic order. Its competing phases and elements may have used one too. Put on one zero, their energies agreed within 0.13 meV per atom in nine of ten, but about one magnetic run in fifty ended in another state."}, "notes": ["The moments are spins alone, and a site's is that within a sphere whose radius is about 0.4 of its atom's shortest bond.", "r²SCAN puts the magnetic metals Cr, Fe and Co too low in energy beside many of their compounds, so one that has been made can seem unstable, most of all where that element is among its competing phases.", "r²SCAN can give a metal moments that are too large, or that the real one lacks, and can choose the wrong order."], "caution": "Some of these results are doubtful; see the notes after them.", "structure": {"cell": {"a": 3.906, "c": 6.382}, "sites": [["Fe", "2a", 0, 0, 0], ["Co", "2b", 0, 0, 0.5], ["Ga", "4d", 0, 0.5, 0.25]], "relaxed_in": "r²SCAN", "starting_structure": "a calculated one from the Alexandria database"}, "values": {"magnetic_order": "antiferromagnetic", "kind_of_order_is_decided_in_this_method": true, "net_moment_μB_per_formula_unit": 0.0, "site_moments_μB": {"Fe": [2.28, -2.28], "Co": [0.75, -0.75]}, "list_of_orders": [{"order": "the ground state's order (spins opposed in 2/3 of the Co–Fe pairs at 2.89 Å and 2/3 of the Fe–Fe pairs at 4.08 Å)", "energy_meV_per_magnetic_atom": -41}, {"order": "spins opposed in half of the Co–Fe pairs at 2.89 Å and half of the Fe–Fe pairs at 4.08 Å (0.8 to 1.3 μB on Co)", "energy_meV_per_magnetic_atom": -10.6}, {"order": "spins opposed in half of the Fe–Fe pairs at 4.08 Å (1.7 μB on Fe and no moment on Co)", "energy_meV_per_magnetic_atom": -1.3}, {"order": "Co opposed to Fe (spins opposed in all of the Co–Fe pairs at 2.89 Å and none of the Fe–Fe pairs at 4.08 Å) (1.5 μB on Fe and 1.0 μB on Co)", "energy_meV_per_magnetic_atom": 0}]}, "ground_state": {"method": "r²SCAN", "program": "dft", "energy_above_hull_meV_per_atom": 103}, "notes_on_the_results": {"notes": ["By their coarse meshes of k-points, the list's energies can be several meV off.", "The crystal's relaxation began in space group Fm-3m with 4 atoms in the primitive cell, and didn't keep that symmetry.", "Another structure of this formula, one from the Materials Project in space group P4/mmm, lies 11 meV per atom below the crystal.", "Spins are opposed in all of the Co–Fe pairs at 2.76 Å and in none at 3.19 Å. The spins form alternating (100) layers, 2.0 Å apart. In the usual cubic axes of the undistorted crystal, they are (110) layers.", "This is the lowest state found from 13 collinear starts. The list's distances and energies, per Fe or Co atom, are from rougher runs with fewer k-points, on the structure relaxed from parallel spins. With the two compared states relaxed and with the full k-points, this state lies 118 meV per Fe or Co atom below the state that parallel spins led to. Some spins of a parallel start turned over by themselves, so there is no relaxed parallel state to compare with. The list leaves out further states, from +54 up.", "This order ends lower than in the list, after a relaxation that strains the crystal by up to 10.0%."]}}